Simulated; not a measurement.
{"formula": "Fe2Al", "space_group": "I4_1/amd", "property": "magnetic ground state among collinear orders", "method": {"name": "r²SCAN", "program": "dft", "known_error": "On metals of V to Ni other than oxides and halides in our tests, it told rightly whether a magnet has a net moment or is an antiferromagnet in 82 of 96, made strong magnets' net moments 14% too large on average, and gave moments to 13 of 22 that have no magnetic order. Its competing phases and elements may have used any of our builds. Put on one zero, their energies agreed within 0.13 meV per atom in nine of ten, but about one magnetic run in fifty ended in another state."}, "notes": ["The moments are spins alone, and a site's is that within a sphere whose radius is about 0.4 of its atom's shortest bond.", "A label such as Fe1 counts that element's sites, in the structure's order.", "Moments that are too large can reverse the polarisation's sign, as they do in iron.", "r²SCAN puts the magnetic metals Cr, Fe and Co too low in energy beside many of their compounds, so one that has been made can seem unstable, most of all where that element is among its competing phases.", "In our tests r²SCAN made most magnetic metals' net moments too large, a few by over half. A weak moment can be several times too large, and even a large one may not be real."], "caution": "Some of these results are doubtful; see the notes after them.", "structure": {"origin_choice": 2, "cell": {"a": 3.633, "c": 22.664}, "sites": [["Fe", "8e", 0, 0.25, 0.1253], ["Fe", "8e", 0, 0.25, 0.2915], ["Al", "8e", 0, 0.25, 0.7941]], "relaxed_in": "r²SCAN", "starting_structure": "a calculated one from the Alexandria database"}, "values": {"magnetic_order": "ferromagnetic", "kind_of_order_is_decided_in_this_method": true, "net_moment_μB_per_formula_unit": 4.97, "magnetisation_T": 1.55, "site_moments_μB": {"Fe1": 2.72, "Fe2": 2.58, "Al": -0.13}, "spin_polarisation_at_fermi_level_percent": -26, "list_of_orders": [{"order": "parallel spins", "energy_meV_per_magnetic_atom": 0}, {"order": "spins opposed in none of the Fe1–Fe1 pairs at 2.57 Å, all of the Fe2–Fe2 pairs at 2.61 Å and none of the Fe1–Fe2 pairs at 2.62 Å", "energy_meV_per_magnetic_atom": 63}, {"order": "spins opposed in none of the Fe1–Fe1 pairs at 2.57 Å, half of the Fe2–Fe2 pairs at 2.61 Å and half of the Fe1–Fe2 pairs at 2.62 Å", "energy_meV_per_magnetic_atom": 122}, {"order": "spins opposed in all of the Fe1–Fe1 pairs at 2.57 Å, none of the Fe2–Fe2 pairs at 2.61 Å and half of the Fe1–Fe2 pairs at 2.62 Å", "energy_meV_per_magnetic_atom": 243}]}, "ground_state": {"method": "r²SCAN", "program": "dft", "energy_above_hull_meV_per_atom": 48}, "notes_on_the_results": {"notes": ["By their coarse meshes of k-points, the list's energies can be several meV off.", "The polarisation is averaged over about 0.1 eV, and is negative since it favours the minority spin.", "In a separate calculation of its elastic constants at 0 K, a strain lowered the structure's energy, so it came out mechanically unstable. These values are for it undistorted.", "The crystal lies 48 meV per atom above another structure of this formula, one from Alexandria in space group P-3m1.", "This is the lowest state found from 15 collinear starts. The list's distances and energies, per Fe, are from rougher runs with fewer k-points, on the structure relaxed from parallel spins. With the two compared states relaxed and with the full k-points, the best other state lies 40 meV per Fe higher. The list leaves out further states, from +131 up.", "The best other state, which lay at +63 meV per Fe in the rougher runs, has relaxed into a structure that differs from the ground state's by a strain of up to 3.9% and shifts of up to 0.06 Å. A start with parallel spins that is relaxed from there reaches no clearly lower form."]}}